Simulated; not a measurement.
{"fragment": "Mo((CH3)3CN)(N(CH3)2)", "formula": "MoC6H15N2", "face": "Mo₅Si₃(110)", "about": "Part of a network of reactions for the thermal atomic layer deposition of Mo5Si3 on itself. The slab was cut from the crystal at rev-vdW-DF2's lattice (a = 9.661, c = 4.905 Å), and is 6.8 Å thick, with its lowest 39% of atoms held and Si outermost. In rev-vdW-DF2 it had the lowest surface energy of 18 endings of 3 low-index faces that aren't polar, each in its smallest cell, at chemical potentials midway between those of the film's equilibria with its two neighbouring solids. In rev-vdW-DF2's tests of this slab with Cl, CO and an adatom, a finer k-mesh than the energies' moved an energy of adsorption by up to 0.01 eV (0.7%), a wider cell (where the site was the same) by 0.010 eV (0.5%), and more held layers by 0.11 eV (5.8%), where the percentages are of those energies' mean size.", "method": "Plane-wave PAW DFT. rev-vdW-DF2 made the structures and vibrations, from starts that learned potentials proposed, and r²SCAN+rVV10, optB88-vdW and RPBE are single points on those structures. optB88-vdW is close kin to rev-vdW-DF2, so their agreement shows little, and RPBE has no dispersion, so it binds large fragments too weakly. A star marks what is adsorbed. Each fragment is alone in its cell on a clean face, where a film that grows is crowded and rough. Energies are electronic, with no zero-point energy unless they say so. The slab is Mo30Si24, with its lowest 21 atoms held, in a cell of 1.01 nm² by 25 Å, with a dipole correction. Its k-mesh is 2×2 shifted for structures and 3×3 for energies, which are extrapolated from a Gaussian smearing of 0.2 eV. Each energy had a search for lower electronic states. rev-vdW-DF2's also tested for a magnet, and the other methods have spin only where it found one. Free molecules and solids were relaxed in rev-vdW-DF2 too, in cells and meshes of their own, and each method has one cutoff for them and the slab. Atoms count as bonded within 1.22 times the sum of their covalent radii plus 0.1 Å, and hollows of different stacking aren't told apart. Wavenumbers are with the slab held still, so by the reduced mass the stretch of a bond to one of its atoms is too low, by up to about half where that atom is much the lighter.", "search": "The learned potential PET-MAD relaxed 112 starts, which were made by docking it at random sites. It then tried 96 changes to the lowest. Another learned potential relaxed 144 more starts. DFT relaxed 5 of the proposed structures.", "known_errors": ["Against 9 binding energies of H, O and small molecules on Ru, Rh and Ir, derived from measurements, the mean absolute error was 0.33 eV (29% of the mean size) in rev-vdW-DF2, 0.49 (43%) in r²SCAN+rVV10, 0.33 (29%) in optB88-vdW and 0.29 (25%) in RPBE. In rev-vdW-DF2, all of them were too strong. RPBE's error is mostly that of NH₃ and two alkanes, which it binds too weakly or not at all. In rev-vdW-DF2, 7 differences between them of over 0.2 eV (0.61 on average) were 25% off, and 100% had the right sign. So rev-vdW-DF2 missed our pass mark (0.2 eV and 25%, with differences under 50% off and 85% right in sign). Trends between faces are barely tested. No measured case had a halogen, a precursor or a large ligand, or was on Mo or a compound.", "In all 26 whole reactions that were checked against tabulated enthalpies (of metal halides, carbonyls and RuO₄), all four methods put the way from the gaseous precursor to the film too far uphill, by a mean 1.6 to 1.9 eV a molecule (47% to 57% of the mean size). Their spread doesn't show this error, and how it's shared among the steps is unknown.", "A random 75 early fragments were searched again, about three times as hard and from another seed. In rev-vdW-DF2 that found a state over 0.1 eV lower (3% of a mean formation energy) in 6 of them, by at most 0.8 eV. The larger ones among them had had about 50 to 65 starts on PET-MAD, where later ones have 112."], "first_starts_that_became_something_else_on_PET-MAD": {"Mo((CH3)3CN)* + N(CH3)2*": 4, "Mo(N(CH3)2)* + (CH3)3CN*": 2}, "formation_energy_eV": {"reaction": "Mo(solid) + 6 CH4(g) + 2 NH3(g) → Mo((CH3)3CN)(N(CH3)2)* + 7.5 H2(g)", "rev-vdW-DF2": 3.27, "r²SCAN+rVV10": 3.76, "optB88-vdW": 3.12, "RPBE": 6.56, "range": "3.44 eV, 82% of their mean size (0.64 eV without RPBE)", "signs": "agree"}, "in_rev-vdW-DF2": {"bonded": "Mo to 3 Mo and 3 Si; N to 2 Mo (×2)", "bonds_to_the_slab_Å": {"Mo1–Si(s)": [2.35, 2.46, 2.62], "Mo1–Mo(s)": [2.63, 2.88, 3.12], "N15–Mo(s)": [2.12, 2.14], "N20–Mo(s)": [2.2, 2.2]}, "own_bonds_Å": {"C2–C6": 1.53, "C6–C7": 1.54, "C6–C11": 1.54, "Mo1–N15": 2.16, "C6–N15": 1.5, "Mo1–C16": 2.62, "Mo1–H18": 2.11, "C16–N20": 1.46, "N20–C21": 1.48}, "bader_charge_e": -0.89, "bader_charges_e": {"Mo1": 0.47, "C2": 0.0, "C6": 0.34, "C7": 0.02, "C11": -0.01, "N15": -1.15, "C16": 0.25, "N20": -1.06, "C21": 0.3}, "work_function_eV": {"clean": 4.92, "with_it": 3.74}, "d_band_centre_of_the_bonded_atoms_when_clean_eV": -0.34, "largest_move_of_a_slab_atom_Å": 0.31, "wavenumbers_cm-1": "81 86 103 131 142 150 183 206 215 216 222 235 246 262 296 297 319 324 367 373 383 462 480 523 532 563 753 875 886 889 910 914 986 992 997 1060 1081 1107 1145 1159 1187 1191 1325 1328 1332 1360 1384 1397 1398 1412 1415 1421 1422 1437 1444 1447 1488 2697 2759 2808 2875 2898 2920 2930 2936 2957 2978 2988 2997 3004 3008 3018", "poses_and_their_eV_above_it_on_the_structures_mesh": [["Mo to 3 Mo and 3 Si; N to 2 Mo (×2)", 0.0], ["Mo to 3 Mo and 3 Si; N to 2 Mo", 0.24], ["Mo to 3 Mo and 3 Si; N to 2 Mo; N to 1 Si", 0.31], ["Mo to 3 Mo and 3 Si; N to 2 Mo; N to 1 Mo", 0.4], ["Mo to 3 Mo and 3 Si; N to 1 Mo (×2); H to 1 Mo", 0.72]], "structure_Å": "Mo1 0.00 0.00 0.65; C2 -3.70 1.66 2.27; H3 -3.43 2.60 1.76; H4 -3.94 1.90 3.32; H5 -4.60 1.25 1.80; C6 -2.54 0.65 2.22; C7 -2.96 -0.62 2.97; H8 -3.22 -0.38 4.02; H9 -3.84 -1.08 2.49; H10 -2.16 -1.37 2.98; C11 -1.32 1.26 2.94; H12 -1.05 2.24 2.50; H13 -0.43 0.58 2.89; H14 -1.51 1.39 4.01; N15 -2.13 0.29 0.83; C16 0.20 -2.33 1.84; H17 -0.30 -3.03 2.54; H18 -0.67 -1.90 1.27; H19 0.74 -1.58 2.46; N20 1.13 -3.03 0.95; C21 2.01 -3.79 1.85; H22 2.79 -4.34 1.31; H23 2.51 -3.10 2.55; H24 1.42 -4.53 2.43; Mo(s) 1.01 0.56 -1.99; Si(s) -0.62 -1.36 -1.17; Mo(s) -1.59 1.49 -0.84; Mo(s) 2.00 -1.94 -0.76; Si(s) 2.53 0.50 0.15; Si(s) 0.85 2.23 0.03; Mo(s) -3.30 -0.51 -0.78; Mo(s) 0.26 -3.91 -0.88"}, "notes_on_the_results": {"doubts": ["It has a ligand that touches its Mo only by another atom than the usual N, which is 3.25 Å away."]}, "run_times": ["a search for a fragment's poses with the learned potential PET-MAD (78 atoms): 721 s on 16 vCPUs (Intel Xeon).", "relaxations with a learned potential, and not DFT (78 atoms): 26 s on one shared H100.", "rev-vdW-DF2 relaxation of a slab, 6 runs (54 to 78 atoms): 20 to 308 s each on 16 vCPUs (AMD EPYC, Intel Xeon).", "rev-vdW-DF2 single point on a slab, with a search for lower electronic states, 3 runs (54 to 78 atoms): 17 to 701 s each on 16 vCPUs (AMD EPYC, Intel Xeon).", "r²SCAN+rVV10 single point on a slab, with a search for lower electronic states, 2 runs (54 to 78 atoms): 51 to 220 s each on 16 vCPUs (AMD EPYC, Intel Xeon).", "optB88-vdW single point on a slab, with a search for lower electronic states, 2 runs (54 to 78 atoms): 41 to 88 s each on 16 vCPUs (Intel Xeon).", "RPBE single point on a slab, with a search for lower electronic states, 2 runs (54 to 78 atoms): 41 to 84 s each on 16 vCPUs (Intel Xeon).", "rev-vdW-DF2 force constants of an adsorbate by finite differences in the DFT code, 4 runs (78 atoms): 427 to 1,244 s each on 16 vCPUs (AMD EPYC, Intel Xeon)."]}